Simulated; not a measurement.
{"formula": "Co2V2O5(SeO3)2", "space_group": "P2_1/m", "property": "infrared spectrum", "method": {"name": "r²SCAN+U (U = 2.3 eV on Co and 1 eV on V), from the harmonic vibrations at Γ and the Born charges, with those charges from Berry phases, and with the electronic permittivity in HSE06", "program": "dft", "known_error": "In our tests of r²SCAN on 200 measured infrared and Raman lines of 41 crystals, half of the frequencies were within 1.6% and nine in ten within 7%, soft ones worst, but no intensity was compared with a measurement; none of those tests was on a magnet."}, "notes": ["In our tests HSE06's electronic permittivity was 5% below the measured one in MnO, and 7 to 25% below PBEsol+U's in four oxides.", "By symmetry, the optical modes are 28Ag + 23Bg, seen in Raman spectra alone; and 22Au + 26Bu, seen in infrared spectra alone.", "Only a few kinds of bond are examined in naming a mode's motion, so it may also stretch others.", "The lines are at their harmonic, transverse frequencies. Stability away from Γ wasn't calculated. Intensities are areas, averaged over directions and for a mole of the formula as it's written. A relative one has the largest as 100, and is null where symmetry forbids the line. Brackets give the direction of the field that is absorbed. Only the main shares of the kinetic energy are given.", "The remaining notes are on the crystal's structure and ground state.", "In our tests on oxides, the gap in r²SCAN with a U missed measured ones by 0.5 eV on average, and was about as often too wide as too narrow.", "r²SCAN+U can choose the wrong magnetic order, or give one to a crystal that really has none."], "values": {"infrared_active_lines": 48, "strongest_line_cm-1": 527, "its_intensity_km_per_mol": 2940, "total_intensity_km_per_mol": 13514, "highest_polar_longitudinal_frequency_cm-1": 986, "lines": [{"frequency_cm-1": 68, "symmetry": "Ag", "relative_intensity": null, "raman_active": true, "kinetic_energy": "O 50%, V 22%, Se 15%"}, {"frequency_cm-1": 71, "symmetry": "Au (∥ b)", "relative_intensity": 0, "raman_active": false, "kinetic_energy": "O 41%, Se 21%, V 20%"}, {"frequency_cm-1": 83, "symmetry": "Bg", "relative_intensity": null, "raman_active": true, "kinetic_energy": "O 69%, V 20%"}, {"frequency_cm-1": 90, "symmetry": "Au (∥ b)", "relative_intensity": 0, "raman_active": false, "kinetic_energy": "O 46%, V 25%, Se 21%"}, {"frequency_cm-1": 92, "symmetry": "Bu (⊥ b)", "relative_intensity": 0, "raman_active": false, "kinetic_energy": "O 44%, Se 34%"}, {"frequency_cm-1": 109, "symmetry": "Bg", "relative_intensity": null, "raman_active": true, "kinetic_energy": "O 36%, Co 34%, V 28%"}, {"frequency_cm-1": 115, "symmetry": "Ag", "relative_intensity": null, "raman_active": true, "kinetic_energy": "Se 45%, O 39%"}, {"frequency_cm-1": 122, "symmetry": "Au (∥ b)", "relative_intensity": 1, "raman_active": false, "kinetic_energy": "O 61%, Co 32%"}, {"frequency_cm-1": 126, "symmetry": "Ag", "relative_intensity": null, "raman_active": true, "kinetic_energy": "O 42%, Co 32%, Se 25%"}, {"frequency_cm-1": 127, "symmetry": "Bu (⊥ b)", "relative_intensity": 0, "raman_active": false, "kinetic_energy": "O 68%, Se 28%"}, {"frequency_cm-1": 129, "symmetry": "Bg", "relative_intensity": null, "raman_active": true, "kinetic_energy": "Se 42%, Co 29%, O 24%"}, {"frequency_cm-1": 135, "symmetry": "Ag", "relative_intensity": null, "raman_active": true, "kinetic_energy": "Se 55%, O 31%"}, {"frequency_cm-1": 139, "symmetry": "Bg", "relative_intensity": null, "raman_active": true, "kinetic_energy": "O 71%, Co 27%"}, {"frequency_cm-1": 142, "symmetry": "Au (∥ b)", "relative_intensity": 0, "raman_active": false, "kinetic_energy": "O 53%, Co 18%, V 17%"}, {"frequency_cm-1": 143, "symmetry": "Bu (⊥ b)", "relative_intensity": 2, "raman_active": false, "kinetic_energy": "Se 45%, O 44%"}, {"frequency_cm-1": 155, "symmetry": "Bg", "relative_intensity": null, "raman_active": true, "kinetic_energy": "Co 57%, O 26%"}, {"frequency_cm-1": 156, "symmetry": "Au (∥ b)", "relative_intensity": 0, "raman_active": false, "kinetic_energy": "Co 70%, O 23%"}, {"frequency_cm-1": 158, "symmetry": "Ag", "relative_intensity": null, "raman_active": true, "kinetic_energy": "Co 37%, Se 31%, O 27%"}, {"frequency_cm-1": 159, "symmetry": "Bg", "relative_intensity": null, "raman_active": true, "kinetic_energy": "O 45%, Se 28%"}, {"frequency_cm-1": 162, "symmetry": "Ag", "relative_intensity": null, "raman_active": true, "kinetic_energy": "O 49%, Se 24%, V 20%"}, {"frequency_cm-1": 169, "symmetry": "Bu (⊥ b)", "relative_intensity": 3, "raman_active": false, "kinetic_energy": "O 42%, V 27%, Se 24%"}, {"frequency_cm-1": 173, "symmetry": "Au (∥ b)", "relative_intensity": 0, "raman_active": false, "kinetic_energy": "O 37%, Co 30%, V 21%"}, {"frequency_cm-1": 174, "symmetry": "Bu (⊥ b)", "relative_intensity": 2, "raman_active": false, "kinetic_energy": "O 50%, Se 33%"}, {"frequency_cm-1": 182, "symmetry": "Ag", "relative_intensity": null, "raman_active": true, "kinetic_energy": "O 46%, Se 36%, Co 17%"}, {"frequency_cm-1": 187, "symmetry": "Ag", "relative_intensity": null, "raman_active": true, "kinetic_energy": "O 49%, Se 31%"}, {"frequency_cm-1": 192, "symmetry": "Bu (⊥ b)", "relative_intensity": 3, "raman_active": false, "kinetic_energy": "Co 43%, O 42%"}, {"frequency_cm-1": 195, "symmetry": "Au (∥ b)", "relative_intensity": 2, "raman_active": false, "kinetic_energy": "O 57%, Co 32%"}, {"frequency_cm-1": 196, "symmetry": "Bg", "relative_intensity": null, "raman_active": true, "kinetic_energy": "Co 52%, O 25%, V 21%"}, {"frequency_cm-1": 212, "symmetry": "Ag", "relative_intensity": null, "raman_active": true, "kinetic_energy": "O 70%"}, {"frequency_cm-1": 215, "symmetry": "Bu (⊥ b)", "relative_intensity": 7, "raman_active": false, "kinetic_energy": "Co 59%, O 23%, Se 16%"}, {"frequency_cm-1": 221, "symmetry": "Ag", "relative_intensity": null, "raman_active": true, "kinetic_energy": "O 46%, Co 23%, V 21%"}, {"frequency_cm-1": 228, "symmetry": "Bu (⊥ b)", "relative_intensity": 1, "raman_active": false, "kinetic_energy": "O 45%, Se 29%"}, {"frequency_cm-1": 229, "symmetry": "Bg", "relative_intensity": null, "raman_active": true, "kinetic_energy": "Se 42%, O 33%, Co 18%"}, {"frequency_cm-1": 234, "symmetry": "Bu (⊥ b)", "relative_intensity": 4, "raman_active": false, "kinetic_energy": "O 44%, Co 30%"}, {"frequency_cm-1": 237, "symmetry": "Bg", "relative_intensity": null, "raman_active": true, "kinetic_energy": "O 56%, V 22%, Se 19%"}, {"frequency_cm-1": 242, "symmetry": "Au (∥ b)", "relative_intensity": 0, "raman_active": false, "kinetic_energy": "O 58%, Se 26%"}, {"frequency_cm-1": 250, "symmetry": "Au (∥ b)", "relative_intensity": 4, "raman_active": false, "kinetic_energy": "O 50%, Co 26%"}, {"frequency_cm-1": 254, "symmetry": "Ag", "relative_intensity": null, "raman_active": true, "kinetic_energy": "O 43%, Co 38%"}, {"frequency_cm-1": 259, "symmetry": "Ag", "relative_intensity": null, "raman_active": true, "kinetic_energy": "O 51%, Co 41%"}, {"frequency_cm-1": 260, "symmetry": "Bg", "relative_intensity": null, "raman_active": true, "kinetic_energy": "O 65%, V 28%"}, {"frequency_cm-1": 265, "symmetry": "Bu (⊥ b)", "relative_intensity": 5, "raman_active": false, "kinetic_energy": "O 47%, Co 34%"}, {"frequency_cm-1": 272, "symmetry": "Bu (⊥ b)", "relative_intensity": 2, "raman_active": false, "kinetic_energy": "O 77%, Co 17%"}, {"frequency_cm-1": 277, "symmetry": "Bg", "relative_intensity": null, "raman_active": true, "kinetic_energy": "O 48%, Co 32%"}, {"frequency_cm-1": 286, "symmetry": "Ag", "relative_intensity": null, "raman_active": true, "kinetic_energy": "O 64%, V 32%"}, {"frequency_cm-1": 294, "symmetry": "Au (∥ b)", "relative_intensity": 8, "raman_active": false, "kinetic_energy": "O 53%, V 37%"}, {"frequency_cm-1": 305, "symmetry": "Ag", "relative_intensity": null, "raman_active": true, "kinetic_energy": "O 92%"}, {"frequency_cm-1": 306, "symmetry": "Au (∥ b)", "relative_intensity": 22, "raman_active": false, "kinetic_energy": "O 74%, V 24%"}, {"frequency_cm-1": 320, "symmetry": "Bg", "relative_intensity": null, "raman_active": true, "kinetic_energy": "O 65%, V 25%"}, {"frequency_cm-1": 320, "symmetry": "Bu (⊥ b)", "relative_intensity": 2, "raman_active": false, "kinetic_energy": "O 83%"}, {"frequency_cm-1": 321, "symmetry": "Ag", "relative_intensity": null, "raman_active": true, "kinetic_energy": "O 56%, Co 28%"}, {"frequency_cm-1": 333, "symmetry": "Au (∥ b)", "relative_intensity": 0, "raman_active": false, "kinetic_energy": "O 90%"}, {"frequency_cm-1": 336, "symmetry": "Bu (⊥ b)", "relative_intensity": 0, "raman_active": false, "kinetic_energy": "O 92%"}, {"frequency_cm-1": 339, "symmetry": "Bg", "relative_intensity": null, "raman_active": true, "kinetic_energy": "O 84%"}, {"frequency_cm-1": 343, "symmetry": "Bg", "relative_intensity": null, "raman_active": true, "kinetic_energy": "O 94%"}, {"frequency_cm-1": 355, "symmetry": "Bu (⊥ b)", "relative_intensity": 2, "raman_active": false, "kinetic_energy": "O 84%"}, {"frequency_cm-1": 360, "symmetry": "Au (∥ b)", "relative_intensity": 14, "raman_active": false, "kinetic_energy": "O 78%, Co 18%"}, {"frequency_cm-1": 365, "symmetry": "Ag", "relative_intensity": null, "raman_active": true, "kinetic_energy": "O 83%"}, {"frequency_cm-1": 373, "symmetry": "Ag", "relative_intensity": null, "raman_active": true, "kinetic_energy": "O 80%"}, {"frequency_cm-1": 377, "symmetry": "Bu (⊥ b)", "relative_intensity": 5, "raman_active": false, "kinetic_energy": "O 88%"}, {"frequency_cm-1": 382, "symmetry": "Au (∥ b)", "relative_intensity": 0, "raman_active": false, "kinetic_energy": "O 78%"}, {"frequency_cm-1": 388, "symmetry": "Bg", "relative_intensity": null, "raman_active": true, "kinetic_energy": "O 95%"}, {"frequency_cm-1": 397, "symmetry": "Ag", "relative_intensity": null, "raman_active": true, "kinetic_energy": "O 86%"}, {"frequency_cm-1": 409, "symmetry": "Bg", "relative_intensity": null, "raman_active": true, "kinetic_energy": "O 62%, V 35%"}, {"frequency_cm-1": 410, "symmetry": "Au (∥ b)", "relative_intensity": 0, "raman_active": false, "kinetic_energy": "O 76%, V 22%"}, {"frequency_cm-1": 416, "symmetry": "Bu (⊥ b)", "relative_intensity": 4, "raman_active": false, "kinetic_energy": "O 77%"}, {"frequency_cm-1": 436, "symmetry": "Bu (⊥ b)", "relative_intensity": 6, "raman_active": false, "kinetic_energy": "O 75%, V 22%"}, {"frequency_cm-1": 444, "symmetry": "Ag", "relative_intensity": null, "raman_active": true, "kinetic_energy": "O 64%, V 32%"}, {"frequency_cm-1": 456, "symmetry": "Bg", "relative_intensity": null, "raman_active": true, "kinetic_energy": "O 91%"}, {"frequency_cm-1": 462, "symmetry": "Au (∥ b)", "relative_intensity": 5, "raman_active": false, "kinetic_energy": "O 94%"}, {"frequency_cm-1": 487, "symmetry": "Ag", "relative_intensity": null, "raman_active": true, "kinetic_energy": "O 83%"}, {"frequency_cm-1": 504, "symmetry": "Bu (⊥ b)", "relative_intensity": 19, "raman_active": false, "kinetic_energy": "O 85%"}, {"frequency_cm-1": 516, "symmetry": "Au (∥ b)", "relative_intensity": 0, "raman_active": false, "kinetic_energy": "O 95%"}, {"frequency_cm-1": 524, "symmetry": "Ag", "relative_intensity": null, "raman_active": true, "kinetic_energy": "O 51%, V 48%"}, {"frequency_cm-1": 527, "symmetry": "Au (∥ b)", "relative_intensity": 100, "raman_active": false, "kinetic_energy": "O 84%", "motion": "stretches Se–O"}, {"frequency_cm-1": 530, "symmetry": "Bu (⊥ b)", "relative_intensity": 2, "raman_active": false, "kinetic_energy": "V 51%, O 46%"}, {"frequency_cm-1": 547, "symmetry": "Bg", "relative_intensity": null, "raman_active": true, "kinetic_energy": "O 97%"}, {"frequency_cm-1": 569, "symmetry": "Ag", "relative_intensity": null, "raman_active": true, "kinetic_energy": "O 95%"}, {"frequency_cm-1": 610, "symmetry": "Bu (⊥ b)", "relative_intensity": 14, "raman_active": false, "kinetic_energy": "O 85%"}, {"frequency_cm-1": 646, "symmetry": "Au (∥ b)", "relative_intensity": 27, "raman_active": false, "kinetic_energy": "O 81%, Se 19%", "motion": "stretches Se–O"}, {"frequency_cm-1": 653, "symmetry": "Bu (⊥ b)", "relative_intensity": 37, "raman_active": false, "kinetic_energy": "O 88%", "motion": "stretches Se–O"}, {"frequency_cm-1": 681, "symmetry": "Bg", "relative_intensity": null, "raman_active": true, "kinetic_energy": "O 93%", "motion": "stretches V–O and Se–O"}, {"frequency_cm-1": 686, "symmetry": "Bu (⊥ b)", "relative_intensity": 9, "raman_active": false, "kinetic_energy": "O 83%, Se 16%", "motion": "stretches Se–O"}, {"frequency_cm-1": 687, "symmetry": "Ag", "relative_intensity": null, "raman_active": true, "kinetic_energy": "O 84%, Se 16%", "motion": "stretches Se–O"}, {"frequency_cm-1": 727, "symmetry": "Bg", "relative_intensity": null, "raman_active": true, "kinetic_energy": "O 85%", "motion": "stretches Se–O"}, {"frequency_cm-1": 742, "symmetry": "Ag", "relative_intensity": null, "raman_active": true, "kinetic_energy": "O 91%", "motion": "stretches Se–O"}, {"frequency_cm-1": 759, "symmetry": "Au (∥ b)", "relative_intensity": 31, "raman_active": false, "kinetic_energy": "O 86%", "motion": "stretches V–O"}, {"frequency_cm-1": 793, "symmetry": "Bu (⊥ b)", "relative_intensity": 11, "raman_active": false, "kinetic_energy": "O 90%", "motion": "stretches Se–O"}, {"frequency_cm-1": 799, "symmetry": "Bg", "relative_intensity": null, "raman_active": true, "kinetic_energy": "O 84%", "motion": "stretches V–O and Se–O"}, {"frequency_cm-1": 805, "symmetry": "Ag", "relative_intensity": null, "raman_active": true, "kinetic_energy": "O 91%", "motion": "stretches Se–O"}, {"frequency_cm-1": 829, "symmetry": "Bu (⊥ b)", "relative_intensity": 7, "raman_active": false, "kinetic_energy": "O 86%", "motion": "stretches Se–O"}, {"frequency_cm-1": 834, "symmetry": "Ag", "relative_intensity": null, "raman_active": true, "kinetic_energy": "O 88%", "motion": "stretches Se–O"}, {"frequency_cm-1": 885, "symmetry": "Au (∥ b)", "relative_intensity": 12, "raman_active": false, "kinetic_energy": "O 68%, V 32%", "motion": "stretches V–O"}, {"frequency_cm-1": 885, "symmetry": "Bg", "relative_intensity": null, "raman_active": true, "kinetic_energy": "O 68%, V 32%", "motion": "stretches V–O"}, {"frequency_cm-1": 907, "symmetry": "Bu (⊥ b)", "relative_intensity": 64, "raman_active": false, "kinetic_energy": "O 68%, V 32%", "motion": "stretches V–O"}, {"frequency_cm-1": 907, "symmetry": "Ag", "relative_intensity": null, "raman_active": true, "kinetic_energy": "O 69%, V 30%", "motion": "stretches V–O"}, {"frequency_cm-1": 948, "symmetry": "Au (∥ b)", "relative_intensity": 2, "raman_active": false, "kinetic_energy": "O 85%, V 15%", "motion": "stretches V–O"}, {"frequency_cm-1": 961, "symmetry": "Bg", "relative_intensity": null, "raman_active": true, "kinetic_energy": "O 85%", "motion": "stretches V–O"}, {"frequency_cm-1": 965, "symmetry": "Bu (⊥ b)", "relative_intensity": 16, "raman_active": false, "kinetic_energy": "O 81%, V 19%", "motion": "stretches V–O"}, {"frequency_cm-1": 973, "symmetry": "Ag", "relative_intensity": null, "raman_active": true, "kinetic_energy": "O 81%, V 18%", "motion": "stretches V–O"}]}, "structure": {"cell": {"a": 4.795, "b": 8.866, "c": 10.635, "beta": 101.12}, "sites": [["Co", "4f", 0.042, 0.07, 0.3663], ["V", "4f", 0.4642, 0.5617, 0.1495], ["Se", "2e", 0.6112, 0.25, 0.5499], ["Se", "2e", 0.8607, 0.25, 0.1016], ["O", "2e", 0.3121, 0.25, 0.4328], ["O", "2e", 0.682, 0.25, 0.8511], ["O", "2e", 0.8296, 0.25, 0.2553], ["O", "4f", 0.2121, 0.5973, 0.496], ["O", "4f", 0.2335, 0.041, 0.2082], ["O", "4f", 0.2495, 0.0764, 0.7395], ["O", "4f", 0.3741, 0.6002, 0.9525]], "relaxed_in": "r²SCAN+U (U = 2.3 eV on Co and 1 eV on V)", "starting_structure": "a measured one from the Crystallography Open Database"}, "ground_state": {"method": "r²SCAN+U", "program": "dft", "energy_above_hull_meV_per_atom": 0, "magnetic_order": "antiferromagnetic"}, "notes_on_the_results": {"notes": ["The Born charges, as means over directions and each element's atoms, are 2.57 for Co, 4.13 for V, 3.21 for Se and −1.80 for O. A line's dipole needn't follow from the mean Born charges, since their principal values run from 3.00 to 5.73 for V, from 1.79 to 4.62 for Se and from −5.32 to −0.49 for O."]}, "run_times": {"this_property": ["r²SCAN+U finite-difference Γ-point phonons with their ground state (68 atoms, 3×3×3 k-mesh, spin-polarised): 4.9 h on 16 vCPUs (Intel Xeon).", "r²SCAN+U single point with Berry-phase polarisation, 57 runs (68 atoms, 36 k-points, spin-polarised): 64 s to 11 min each on 16 vCPUs (Intel Xeon), summing to 5.0 h.", "HSE06 single point (68 atoms, 6 k-points, spin-polarised): 88 min on 16 vCPUs (Intel Xeon).", "HSE06 DFPT permittivity and Born charges with their ground state (68 atoms, 6 k-points, further k-points of its own for the field's response, spin-polarised): 48 min on 32 vCPUs (Intel Xeon).", "Together these used 207 vCPU-hours."]}}